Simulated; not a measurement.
{"material": "amorphous Ge₂₉Si₂₁Te₄₂Se₈", "nominal_atomic_percent": {"Ge": 29.0, "Se": 8.0, "Si": 21.0, "Te": 42.0}, "how_its_cells_were_made": "A learned potential (a NEP) cooled 6 melts of about 100 atoms (starting temperature 1200 K) at 0.7 K/ps, under 0.3 GPa, and another, PET-MAD, annealed them. VASP, in r²SCAN+rVV10 without spin, then relaxed each glass's atoms and volume at 0 K. The melts were cooled under a load, which was chosen to bring six trial glasses near their measured densities. So fast a quench leaves more disorder than a real glass has, and the composition may really crystallise or unmix.", "cell": "Number 3 of 6. One cell's values scatter about the glass's.", "atoms_in_the_cell": {"Ge": 29, "Se": 8, "Si": 21, "Te": 42}, "structure": {"method": "A learned potential's quench, last relaxed in r²SCAN+rVV10 by our DFT code.", "cubic_cell_side_angstrom": 14.628, "positions_angstrom": {"Ge": [[10.3, 14.06, 11.44], [5.37, 4.35, 2.47], [3.66, 11.88, 0.43], [0.29, 8.27, 12.71], [7.67, 13.01, 4.35], [14.29, 0.47, 12.82], [10.12, 1.52, 2.85], [7.58, 7.49, 2.99], [8.1, 0.39, 5.85], [7.98, 10.2, 0.4], [6.87, 7.88, 8.51], [5.55, 8.66, 12.43], [5.7, 10.72, 13.9], [10.37, 2.06, 8.09], [6.87, 9.79, 6.8], [7.49, 8.58, 10.84], [4.14, 13.56, 2.17], [8.47, 8.29, 5.38], [8.06, 3.79, 11.01], [5.19, 12.46, 4.13], [0.47, 12.7, 12.72], [1.61, 8.78, 7.91], [2.85, 0.42, 5.07], [12.44, 1.35, 14.2], [4.98, 6.52, 9.52], [11.31, 10.02, 11.76], [9.18, 0.34, 9.48], [12.11, 1.4, 6.39], [4.76, 13.69, 8.58]], "Se": [[0.04, 10.47, 7.24], [9.23, 8.09, 0.74], [9.78, 11.64, 14.31], [2.05, 6.67, 11.84], [1.4, 3.33, 9.96], [11.05, 10.93, 6.99], [2.55, 14.3, 9.69], [5.64, 6.52, 4.94]], "Si": [[10.62, 9.4, 5.28], [0.73, 3.59, 6.17], [5.11, 8.77, 5.51], [1.52, 4.7, 8.12], [1.64, 10.73, 1.15], [1.33, 1.4, 6.67], [2.44, 1.7, 8.71], [8.81, 12.43, 12.42], [6.08, 6.58, 13.54], [12.07, 2.93, 11.14], [2.75, 9.77, 9.83], [5.55, 0.85, 2.19], [3.68, 7.98, 11.0], [13.14, 3.61, 14.55], [10.76, 1.57, 12.53], [9.32, 4.66, 0.48], [3.81, 5.0, 7.96], [12.64, 9.41, 7.54], [3.63, 5.92, 5.86], [8.41, 6.49, 13.92], [2.86, 8.13, 5.96]], "Te": [[8.15, 4.68, 2.76], [5.51, 4.82, 11.64], [2.19, 4.51, 4.3], [7.07, 1.27, 10.7], [2.09, 8.57, 0.04], [1.77, 14.48, 2.79], [4.75, 2.67, 8.12], [1.82, 1.61, 13.74], [9.01, 10.76, 10.46], [8.12, 10.55, 3.0], [8.63, 2.64, 13.58], [11.24, 4.23, 9.2], [0.56, 10.55, 10.99], [10.65, 14.42, 4.91], [1.09, 10.77, 3.63], [3.53, 12.73, 6.19], [10.99, 10.61, 3.08], [8.44, 2.93, 6.63], [4.92, 10.0, 3.26], [12.26, 12.44, 10.81], [14.09, 14.36, 6.79], [14.18, 11.85, 0.34], [12.19, 8.4, 9.8], [11.63, 4.85, 1.55], [0.81, 3.57, 0.89], [7.9, 14.43, 2.03], [8.91, 6.66, 7.46], [0.12, 6.7, 8.56], [12.0, 0.01, 1.69], [12.35, 7.65, 5.77], [9.38, 6.88, 11.65], [13.51, 1.01, 10.37], [13.11, 4.86, 12.37], [3.06, 13.16, 12.88], [4.83, 11.07, 9.4], [1.44, 8.02, 3.9], [12.96, 3.65, 5.35], [4.7, 6.44, 0.95], [6.43, 13.01, 12.77], [5.14, 1.66, 4.59], [5.15, 2.58, 0.47], [8.2, 13.25, 7.85]]}}, "density": {"method": "The volume that VASP's r²SCAN+rVV10 gave after the learned potential's quench.", "known_error": "It was about 4% under the measured density in 32 chalcogenide glasses and films.", "g_per_cm3": 4.61}, "thermal_conductivity": {"method": "Calculated by the harmonic theory of Allen and Feldman, in r²SCAN+rVV10 without spin, by our plane-wave PAW DFT code. That relaxed the cell's atoms again at its volume, to 0.003 eV/Å, and found its force constants by perturbation theory, at 300 eV and Γ. They were interpolated to 4×4×4 wavevectors, with the long-ranged forces of the Born charges. A mode's diffusivity sums its couplings to the others by the heat flux, and we gave that sum's delta function a Gaussian's standard deviation of 0.41 meV, which is four spacings of the lower half of the modes. The modes have Bose–Einstein statistics, and the structure is frozen at every temperature. Anharmonicity, the long free paths of sound waves, any electrons' heat and a film's interfaces are left out.", "known_error": "It usually reads low, and it failed its check on changes. For about 35 chalcogenide glasses and films at room temperature, it gave a median of about 0.75 of the measured value, and 0.6 to 1.15 for eight in ten. Most bulk selenides read about 0.7, as did Ge₂Sb₂Te₅, the best-measured film, while one laboratory's films and two Te-rich glasses mostly read high. It followed the changes among bulk Ge–Ga–Se glasses, but among like tellurides it did worse than assuming none. Other temperatures are unchecked, and many such glasses soften or crystallise below 600 K.", "at_300_k_w_per_m_k": 0.143, "along_x_y_and_z_at_300_k_w_per_m_k": [0.144, 0.137, 0.148], "by_temperature_w_per_m_k": {"100 K": 0.131, "150 K": 0.138, "200 K": 0.141, "250 K": 0.142, "300 K": 0.143, "400 K": 0.144, "500 K": 0.144, "600 K": 0.145}}, "dielectric_response": {"method": "Perturbation theory in r²SCAN+rVV10 by our DFT code, on one shifted k-point, with the ions' part from the harmonic modes at Γ. One soft mode can dominate that part in a cell.", "known_error": "These weren't checked against measurements, and defect levels in a quenched cell's gap can inflate them. In 99 chalcogenide cells the electronic constant was a median 6% above that of a method in VASP, and the static one 9%. In this cell, the program warned that the k-points may be too few for this response.", "electronic_dielectric_constant": 12.6, "static_dielectric_constant": 17.9, "mean_born_charges_e": {"Ge": 1.4, "Se": -1.83, "Si": 1.28, "Te": -1.26}}, "run_times": ["r²SCAN+rVV10 relaxation, perturbation theory with a field and Allen–Feldman sums in our DFT code (100 atoms): 1,268 s on 16 vCPUs (Intel Xeon)."]}